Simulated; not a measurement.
{"series": "O between two crystals of Rh2Si-terminated RhSi(101)", "what_changes": "its amount", "about": "These values are gathered from the members' own records, and the series may have further members that aren't given here. A pair of members is compared in the methods that have both. The methods disagree on it if two put it in opposite orders, each by more than any stated margin, and it's otherwise too close to tell if one is within that margin. Signs are counted likewise. A percentage is null where the mean size is within the margin. Agreement between methods doesn't show that they're right.", "quantities": [{"quantity": "the specific resistance at 300 K, in fΩ m²", "methods_and_checks": ["Landauer transmission at zero bias between perfect leads, by plane-wave DFT, with every method on one structure. The value is 1/G − (1/G₁ + 1/G₂)/2, where G₁ and G₂ are the ballistic conductances of the two leads alone. A join with foreign atoms is in the lowest form that was found with the conductors' faces free to rearrange, and not as a process would leave it. Leads of one conductor are aligned or twinned, so their clean join has no ordinary grain boundary and little or no resistance, whereas two conductors' has its own. Its values can differ twofold between nearly tied forms, or between repeats. This method missed its lab check. On sharp joins of 27 pairs of elemental metals, the main method differed from the resistances measured in cold, mostly sputtered multilayers by a factor of 1.8 on average, with 16 too high, and several off by over threefold. A magnet counted by a quarter of the sum of its two spins' resistances. Without the 4 pairs that mix most in those samples the mean factor was 1.6. Where two pairs' measurements differ by over 75%, it ordered them rightly 83% of the time. Through a layer of h-BN it was many orders of magnitude under the one measurement, whose transferred sheet may not have been in clean contact. We found no usable measurement for a conducting liner, a residue or a compound's join."], "members": [{"member": "about 3 O atoms per nm²", "note": "It has 2.6 per nm². From the bottom up, the repeat's layers of atoms around the O are 6 Rh + 6 Si (over 0.8 Å) / 6 Rh + 6 Si + 1 O (over 1.4 Å) / 5 Rh + 5 Si (over 0.7 Å) / 6 Rh + 6 Si + 1 O (over 1.2 Å) / 6 Rh + 6 Si (over 0.8 Å), with 2.3, 1.9, 2.1 and 2.1 Å between their mean heights. The plane there that the fewest bonds between the leads' atoms cross has 77% as many as in the lower crystal, counting a bond as fading from 2.48 to 2.77 Å. In r²SCAN, PBEsol and LAK: a crystal's potential in the slab strays from its bulk's by over 0.15 eV somewhere, so the slab may be too short. In r²SCAN, PBEsol and LAK: a crystal has few channels. Other forms, in r²SCAN: 7.83 (0.03 J/m² higher) and 11.7 (0.12 J/m² higher).", "r²SCAN": 12.2, "PBEsol": 11.9, "LAK": 12.3}, {"member": "about 7.5 O atoms per nm²", "note": "It has 7.7 per nm². The given form has as many of the conductor's atoms as two perfect faces. From the bottom up, the repeat's layers of atoms around the O are 6 Rh + 6 Si (over 0.9 Å) / 3 Si + 1 Rh / 11 Rh + 9 Si + 6 O (over 3.7 Å) / 6 Rh + 6 Si (over 0.7 Å), with 1.4, 2.4 and 3.3 Å between their mean heights. The plane there that the fewest bonds between the leads' atoms cross has 54% as many as in the lower crystal, counting a bond as fading from 2.48 to 2.77 Å. In r²SCAN, PBEsol and LAK: a crystal's potential in the slab strays from its bulk's by over 0.15 eV somewhere, so the slab may be too short. In r²SCAN, PBEsol and LAK: a crystal has few channels. Other forms, in r²SCAN: 7.42 (0.07 J/m² higher).", "r²SCAN": 8.54, "PBEsol": 8.77, "LAK": 8.64}], "agreement": {"margin": 0.02, "all methods": {"on_each_member's_sign": {"agree": 2, "disagree": 0}, "on_each_pair's_order": {"agree": 1, "disagree": 0}}, "PBEsol against r²SCAN": {"on_each_member's_sign": {"agree": 2, "disagree": 0}, "on_each_pair's_order": {"agree": 1, "disagree": 0}, "mean_difference": -0.035, "mean_absolute_difference_as_percent_of_the_mean_size": 2.6, "mean_absolute_difference_in_changes_between_members_as_percent_of_their_mean_size": 14.5}, "LAK against r²SCAN": {"on_each_member's_sign": {"agree": 2, "disagree": 0}, "on_each_pair's_order": {"agree": 1, "disagree": 0}, "mean_difference": 0.1, "mean_absolute_difference_as_percent_of_the_mean_size": 1.0, "mean_absolute_difference_in_changes_between_members_as_percent_of_their_mean_size": 0.0}}}, {"quantity": "the least work of separation that was found, with the foreign atoms free to take either face, in J/m²", "methods_and_checks": ["Plane-wave DFT, at 0 K, with the other methods as single points. A join with foreign atoms is in the lowest form that was found with the conductors' faces free to rearrange, and not as a process would leave it. Leads of one conductor are aligned or twinned, so their clean join has no ordinary grain boundary and little or no resistance, whereas two conductors' has its own. Its values can differ twofold between nearly tied forms, or between repeats. The work of separation is the least that was found for a cut at the join, with the foreign atoms free to take any place on either face, so a fast crack may need more. The leads' atoms only relax after each such move, though that can rebuild a face. None comes from or goes to the bulk on parting, so the faces keep any vacancies of the join. Works of adhesion missed our lab check, on 12 similar pairs, nearly all with Cu. Clean cells at 0 K differed from the measurements, most of which were made hot, by 99% of their size on average (10 too high)."], "members": [{"member": "about 3 O atoms per nm²", "note": "It has 2.6 per nm². From the bottom up, the repeat's layers of atoms around the O are 6 Rh + 6 Si (over 0.8 Å) / 6 Rh + 6 Si + 1 O (over 1.4 Å) / 5 Rh + 5 Si (over 0.7 Å) / 6 Rh + 6 Si + 1 O (over 1.2 Å) / 6 Rh + 6 Si (over 0.8 Å), with 2.3, 1.9, 2.1 and 2.1 Å between their mean heights. The plane there that the fewest bonds between the leads' atoms cross has 77% as many as in the lower crystal, counting a bond as fading from 2.48 to 2.77 Å. On parting, 5 Si of the leads moved by over 1 Å (up to 3.2), and the work includes whatever that rebuilding gains.", "r²SCAN": 3.04, "PBEsol": 3.2, "RPBE": 2.35}, {"member": "about 7.5 O atoms per nm²", "note": "It has 7.7 per nm². The given form has as many of the conductor's atoms as two perfect faces. From the bottom up, the repeat's layers of atoms around the O are 6 Rh + 6 Si (over 0.9 Å) / 3 Si + 1 Rh / 11 Rh + 9 Si + 6 O (over 3.7 Å) / 6 Rh + 6 Si (over 0.7 Å), with 1.4, 2.4 and 3.3 Å between their mean heights. The plane there that the fewest bonds between the leads' atoms cross has 54% as many as in the lower crystal, counting a bond as fading from 2.48 to 2.77 Å.", "r²SCAN": 2.62, "PBEsol": 2.79, "RPBE": 1.92}], "agreement": {"margin": 0.05, "all methods": {"on_each_member's_sign": {"agree": 2, "disagree": 0}, "on_each_pair's_order": {"agree": 1, "disagree": 0}}, "PBEsol against r²SCAN": {"on_each_member's_sign": {"agree": 2, "disagree": 0}, "on_each_pair's_order": {"agree": 1, "disagree": 0}, "mean_difference": 0.165, "mean_absolute_difference_as_percent_of_the_mean_size": 5.8, "mean_absolute_difference_in_changes_between_members_as_percent_of_their_mean_size": 2.4}, "RPBE against r²SCAN": {"on_each_member's_sign": {"agree": 2, "disagree": 0}, "on_each_pair's_order": {"agree": 1, "disagree": 0}, "mean_difference": -0.695, "mean_absolute_difference_as_percent_of_the_mean_size": 24.6, "mean_absolute_difference_in_changes_between_members_as_percent_of_their_mean_size": 2.4}}}]}